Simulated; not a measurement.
{"formula": "CsAgCl2", "space_group": "P4/nmm", "property": "Seebeck coefficient against doping and temperature", "of": {"carriers": "electrons"}, "method": {"name": "Boltzmann equation at a constant relaxation time, on r²SCAN's bands with spin–orbit coupling and without rVV10", "program": "The DFT code and BoltzTraP2 26.3.1", "known_error": "In our only tests with gaps over 1 eV in r²SCAN, on three oxides and TiCoSb, whose gaps reach 2.2 eV, it fell short of all 14 measured coefficients, typically by a third. Our checks add no k-points between the lines that a note describes, so a value can occasionally be off by several times what they show, above all where many bands cross near an edge, as in a supercell."}, "notes": ["Each mass is that of one parabolic band with as many electrons and the same conductivity or Seebeck coefficient.", "The values without an axis are for grains of all orientations side by side.", "While one sign of carrier conducts, the coefficient depends on how the relaxation time changes with energy, and not on its length. The second set of values has scattering in proportion to the density of states, which in doped crystals missed measurements by more, nearly always falling short, and sometimes had the wrong sign.", "The highest power factor is sought among the dopings of 10¹⁷ to 10²¹ per cm³ that give the coefficient the carriers' own sign, and leave the Fermi level within 0.5 eV of the gap.", "Doping only moves the Fermi level in the static crystal's bands, which is crude at 10²¹ per cm³. Phonon drag and polarons are left out, and whether the crystal can be so doped or so heated isn't calculated.", "The remaining notes are on the crystal's structure and ground state.", "r²SCAN+rVV10 puts Cu's and Ag's filled d levels too high, so such a compound's gap is typically 1 to 2 eV too narrow, and can close."], "caution": "Some of these results are doubtful; see the notes after them.", "values": {"net_doping_per_cm3": [1e+18, 1e+19, 1e+20, 1e+21], "seebeck_coefficient_microvolt_per_K": {"300 K": [-366, -179, -52, null], "600 K": [-456, -262, -99, null], "900 K": [-510, -314, -138, null]}, "seebeck_coefficient_with_scattering_by_density_of_states_microvolt_per_K": {"300 K": [-320, -139, -30, null], "600 K": [-406, -214, -61, null], "900 K": [-457, -262, -90, null]}, "seebeck_coefficient_by_axis_microvolt_per_K": {"a": {"300 K": [-366, -180, -54, null], "600 K": [-458, -264, -102, null], "900 K": [-514, -318, -143, null]}, "c": {"300 K": [-364, -177, -50, null], "600 K": [-452, -258, -92, null], "900 K": [-501, -304, -123, null]}}, "conductivity_over_relaxation_time_1e18_per_ohm_m_s": {"300 K": [0.075, 0.74, 6.8, null], "600 K": [0.072, 0.71, 6.6, null], "900 K": [0.068, 0.68, 6.4, null]}, "conductivity_over_relaxation_time_by_axis_1e18_per_ohm_m_s": {"a": {"300 K": [0.079, 0.78, 7.3, null], "600 K": [0.076, 0.76, 7.2, null], "900 K": [0.074, 0.73, 7.0, null]}, "c": {"300 K": [0.067, 0.66, 5.8, null], "600 K": [0.063, 0.62, 5.5, null], "900 K": [0.058, 0.57, 5.1, null]}}, "fermi_level_above_the_conduction_band_bottom_eV": {"300 K": [-0.04, 0.03, 0.2, null], "600 K": [-0.14, -0.02, 0.19, null], "900 K": [-0.27, -0.08, 0.17, null]}, "conductivity_mass_in_electron_masses": {"300 K": [0.38, 0.38, 0.41, null], "600 K": [0.39, 0.4, 0.43, null], "900 K": [0.41, 0.41, 0.44, null]}, "seebeck_mass_in_electron_masses": {"300 K": [0.37, 0.37, 0.38, null], "600 K": [0.37, 0.38, 0.38, null], "900 K": [0.38, 0.38, 0.39, null]}, "highest_power_factor_over_relaxation_time_1e10_W_per_m_K2_s": {"300 K": 2.5, "600 K": 6.8, "900 K": 12}, "doping_at_that_power_factor_per_cm3": {"300 K": 2e+19, "600 K": 5e+19, "900 K": 1e+20}, "seebeck_coefficient_at_that_power_factor_microvolt_per_K": {"300 K": -134, "600 K": -136, "900 K": -140}, "gap_of_these_bands_eV": 2.92}, "structure": {"origin_choice": 2, "cell": {"a": 5.001, "c": 9.742}, "sites": [["Cs", "2c", 0.25, 0.25, 0.2917], ["Ag", "2c", 0.25, 0.25, 0.8976], ["Cl", "2a", 0.75, 0.25, 0], ["Cl", "2c", 0.25, 0.25, 0.6408]], "relaxed_in": "r²SCAN+rVV10", "starting_structure": "a calculated one from the Materials Project"}, "ground_state": {"method": "r²SCAN+rVV10", "program": "dft", "energy_above_hull_meV_per_atom": 0, "magnetic_order": "none"}, "notes_on_the_results": {"notes": ["The bands have a gap of 2.92 eV, against a gap of 2.94 eV without spin–orbit coupling.", "Within 0.3 eV of their bottom, the conduction bands have minima at Γ (one valley).", "The sums count the calculated bands' states within 1.2 eV of the band edges, with BoltzTraP2's limit on the Fermi function's argument (fd._FD_XMAX) set to 60. For the second set, our script finds the mean squared velocity at each energy in bins of 0.005 meV, on up to eight randomly shifted k-meshes.", "BoltzTraP2 interpolated the bands from 303 k-points that symmetry leaves distinct, and misses further points near the edges by about 1 meV. The crystal's lattice planes lie up to 9.7 Å apart, so each k-point near a band edge was put on a line of 12 across the zone, at right angles to those planes. As a check, the sums were repeated with lines of half as many, and with a Fourier series that is smoother from one line to the next, each time with other random shifts. That changes the given tables of Seebeck coefficients and conductivities by 1% or less, with a coefficient's size taken as at least 86 μV/K and at most 500.", "A null Seebeck coefficient at one doping is where the Fermi level would lie over 0.5 eV beyond the gap, which wasn't calculated."]}, "run_times": {"this_property": ["r²SCAN single point, 2 runs (8 atoms): 7 s (75 k-points) and 9 s (192 k-points) on 4 vCPUs (AMD EPYC).", "r²SCAN single point with band energies, 2 runs (8 atoms, 75 k-points): 6 s (bands at 6 k-points) and 11 s (bands at 43 k-points) on 4 vCPUs (AMD EPYC).", "r²SCAN+SOC single point with band energies, 3 runs (8 atoms, 75 k-points): from 6 s (bands at 32 k-points) to 12 s (bands at 112 k-points) on 16 vCPUs (AMD EPYC), summing to 25 s.", "r²SCAN+SOC single point with band energies (8 atoms, 75 k-points, bands at 175 k-points): 3.0 min on 4 vCPUs (Intel Xeon).", "BoltzTraP2, band interpolation and Boltzmann transport, 3 runs (8 atoms, 8 bands): from 13 s to 17 s (both of those: 303 irreducible k-points) on 4 vCPUs (AMD EPYC), summing to 45 s.", "BoltzTraP2, band interpolation and search for valleys (8 atoms, 8 bands, 134 irreducible k-points): 2 s on 4 vCPUs (AMD EPYC).", "Together these used 24 vCPU-minutes."]}}